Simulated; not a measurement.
{"formula": "CaFeRh", "space_group": "Imma", "property": "plasma frequency and Fermi velocity", "method": {"name": "r²SCAN", "program": "The DFT code and BoltzTraP2 26.3.1", "known_error": "In our tests on 28 metals, its plasma frequencies missed the measured ones by 13% in the median and were mostly too high, most of all in the magnets Fe and FeSn, at 1.7 and 2.6 times the measured."}, "notes": ["BoltzTraP2 interpolated the bands from 8816 irreducible k-points. The sums over the Fermi surface are at 300 K, without spin–orbit coupling, averaged over magnetic domains. The plasma frequency is Drude's, unscreened. All electrons are taken to have one mean free path λ, which isn't calculated. Correlations that make electrons heavier are left out.", "These are the figures of the magnetic order that is given, and can change much with that order.", "The remaining notes are on the crystal's structure and ground state.", "r²SCAN puts the magnetic metals Cr, Fe and Co too low in energy beside many of their compounds, so one that has been made can seem unstable, most of all where that element is among its competing phases.", "r²SCAN can give a metal moments that are too large, or that the real one lacks, and can choose the wrong order."], "caution": "The crystal's structure or ground state is in some doubt; see the notes after the results.", "structure": {"cell": {"a": 5.159, "b": 5.633, "c": 7.218}, "sites": [["Ca", "4e", 0, 0.25, 0.6287], ["Fe", "4c", 0.25, 0.25, 0.25], ["Rh", "4a", 0, 0, 0]], "relaxed_in": "r²SCAN", "starting_structure": "a calculated one from the Alexandria database"}, "values": {"plasma_frequency_eV": 2.68, "rms_fermi_velocity_1e5_m_per_s": 2.51, "resistivity_times_mean_free_path_1e-16_ohm_m2": 19.4, "lowest_plasma_frequency_eV": 2.4, "highest_plasma_frequency_eV": 3.05, "resistivity_times_mean_free_path_along_best_axis_1e-16_ohm_m2": 13.9, "resistivity_times_mean_free_path_along_worst_axis_1e-16_ohm_m2": 26.6}, "ground_state": {"method": "r²SCAN", "program": "dft", "energy_above_hull_meV_per_atom": 87, "magnetic_order": "antiferromagnetic"}, "notes_on_the_results": {"notes": ["The plasma frequency is 3.05 eV along a, 2.53 along c and 2.40 along b, with a root mean square of 2.68. On their own k-mesh, these sums have 0.76 states per eV and atom at the Fermi level.", "The resistivity times λ is 13.9 × 10⁻¹⁶ Ω m² along a, 22.0 along c and 26.6 along b, with a harmonic mean of 19.4.", "The remaining notes are on the crystal's structure and ground state.", "In its magnetic order, a distortion shifts atoms by up to 0.03 Å, which is averaged out in the structure that is given."]}, "run_times": {"this_property": ["r²SCAN single point with band energies, 63 runs (24 atoms, 256 k-points, spin-polarised): from 94 s (bands at 160 k-points) to 9.1 min (bands at 267 k-points) on 16 vCPUs, summing to 4.4 h.", "BoltzTraP2, band interpolation and Boltzmann transport, 5 runs (24 atoms, 30 bands): from 4 s (60 irreducible k-points) to 59 s (3,007 irreducible k-points) on 4 vCPUs (AMD EPYC), summing to 82 s.", "BoltzTraP2, band interpolation and Boltzmann transport (24 atoms, 30 bands, 8,816 irreducible k-points): 3.5 min on 32 vCPUs (Intel Xeon).", "Together these used 72 vCPU-hours."]}}